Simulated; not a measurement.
{"material": "amorphous SiO₂/largely crystalline HfO₂ with an oxide layer of 50% Na and 50% Nb", "family": "dipole layers between amorphous silica and largely crystalline hafnia", "design": {"dopant": "Na", "codopant": "Nb", "share": 50}, "added_cations_1e14_per_cm2": {"Na": 3.63, "Nb": 3.63}, "method": "Learned potentials made this structure. NEP89 quenched the two films, and PET-MAD relaxed them, and then, with every mass set to 25 u, melted the middle of the stack at 5000 K, held it at 3200 K for 4.5 ps, cooled it to 1400 K in 9 ps and then to 100 K, and relaxed it. r²SCAN at 500 eV (PAW, Γ point, dipole correction) then relaxed it for up to 12 steps, towards 0.12 eV/Å. Atoms tagged 0 stayed where the potentials put them, and those tagged 2 moved as one body. The undoped stacks' and crystalline oxides' values were calculated beforehand in the DFT code, with the same PAW files. A threshold shift is the vacuum step of a blank, which is the same stack with a layer of HfO₂, less this stack's.", "check_against_measurements": "This method missed its check: for six elements, differences between mean shifts were 0.32 V off, where 0.25 was allowed and predicting no change gives 0.44. That supports a large change's direction, and not its size. The other quantities are unchecked. No measured shift was compared for Na. No measured shift was compared for Nb.", "limits": "There is no silicon channel, gate metal or fixed charge, and the layer was put at the interface by hand. The potentials have no explicit long-range electrostatics. PET-MAD's energies favour large dipoles more than r²SCAN's do, so it probably exaggerates differences between layers. The slab's free faces can set its gap. The melt's height is fixed by an assumed volume for each oxide, which the added thickness mostly repeats.", "note": "This is one small glass. Its step scatters from glass to glass by 0.6 to 1.2 V, depending on the layer, so only the mean of many is a prediction. A state's shares are as the DFT code divides it among the atoms, and another division would give other shares.", "zero_of_the_shifts": "The blank only adds HfO₂ to HfO₂, which should shift nothing, yet its vacuum step lies 0.26 ± 0.05 V from that of the stack with no layer, for an unknown cause. So the zero of these shifts is unsure by about that much, and those from the blank were mostly more negative than the measured ones.", "threshold_shift_of_all_cells_V": {"mean": -1.181, "standard_error": 0.086, "cells": 126, "mean_from_the_stack_with_no_layer": -0.92}, "r2SCAN": {"vacuum_step_hafnia_less_silica_eV": -0.465, "slab_gap_eV": 3.53, "highest_filled_state_shares": {"O": 0.94, "Si": 0.05, "Hf": 0.0, "Nb": 0.0, "Na": 0.01}, "lowest_empty_state_shares": {"O": 0.31, "Si": 0.01, "Hf": 0.06, "Nb": 0.61, "Na": 0.0}, "threshold_shift_V": -0.083, "largest_force_left_eV_per_angstrom": 0.065, "dopants": {"Na": {"effective_coordination_number": 4.38, "oxygen_bond_angstrom": 2.426, "share_of_its_oxygens_on_Si": 0.53, "share_of_its_oxygens_on_Hf": 0.35}, "Nb": {"effective_coordination_number": 4.09, "oxygen_bond_angstrom": 1.891, "share_of_its_oxygens_on_Si": 0.28, "share_of_its_oxygens_on_Hf": 0.56}}, "Si_O_Si_bridges": 42, "oxygens_on_one_Si": 13, "O_O_bonds": 0}, "structure_from_the_learned_potentials": {"cell_angstrom": [10.5, 10.5, 29.0], "elements": "O O Si Si O O O O O Si O O O Si Si Si O O Si O Si O O Si O Si O Si O O O O O O O Si Si O Si O Si Si Si O O O Si Si O Si O O O O Si O O Si O O O O O O Si O O O O O Si O Hf O O O O Hf Hf Hf O O O O O Hf O Hf O Hf O O O O Hf Hf O O Hf O O O Hf Hf Hf O O O O Hf O O Hf O O Hf Hf O O O O O O O O Hf O Hf O O O O Hf O O O Hf Hf O Hf O O Hf O O Nb O Na O O O Na O Na Nb O Nb O O O O Nb O Na", "tags": "01011100010100111110101100111011011000000010000101000001101110110101001122121222111121212111222212121112122211222112112212211112111212212221121211111111111111111111", "positions_angstrom": [[4.548, 9.423, 6.229], [9.825, 3.494, 9.291], [1.286, 8.733, 8.838], [0.322, 2.312, 9.727], [5.421, 0.553, 12.993], [3.735, 1.769, 10.797], [8.358, 1.677, 8.399], [8.595, 7.397, 7.692], [8.01, 4.345, 7.504], [4.977, 5.656, 9.985], [7.079, 8.586, 5.739], [10.162, 1.082, 10.575], [4.397, 6.359, 8.616], [4.321, 5.8, 7.119], [4.567, 7.029, 12.493], [6.084, 9.628, 12.975], [8.881, 8.622, 9.959], [5.649, 6.142, 13.262], [7.867, 5.822, 11.23], [0.946, 1.65, 8.381], [9.351, 7.273, 9.128], [2.76, 8.645, 8.15], [5.968, 1.517, 9.647], [3.48, 3.41, 14.305], [8.089, 6.135, 5.513], [7.242, 4.876, 6.16], [3.203, 7.221, 13.374], [4.597, 2.426, 9.588], [5.128, 8.514, 12.127], [6.336, 0.711, 5.257], [7.498, 9.706, 12.1], [4.036, 6.247, 11.165], [6.229, 2.314, 7.297], [5.078, 3.603, 14.444], [0.082, 0.833, 15.227], [0.662, 1.818, 6.77], [0.393, 9.435, 6.163], [3.767, 2.085, 8.231], [6.037, 2.273, 5.699], [2.039, 2.406, 6.194], [8.977, 3.139, 7.968], [6.831, 1.205, 8.297], [0.562, 10.446, 11.281], [0.237, 0.528, 5.864], [6.647, 10.227, 7.676], [4.456, 2.57, 5.558], [3.451, 2.866, 6.814], [8.631, 8.707, 11.566], [1.895, 8.942, 5.722], [2.444, 2.233, 11.673], [9.952, 2.892, 6.685], [6.951, 3.549, 5.187], [3.434, 4.455, 7.096], [9.718, 8.455, 5.57], [8.378, 7.651, 6.105], [4.856, 4.007, 9.838], [1.438, 2.99, 10.669], [3.227, 8.516, 6.576], [10.085, 9.42, 12.088], [7.738, 4.54, 12.122], [1.72, 0.794, 12.126], [3.613, 6.975, 6.249], [2.952, 3.274, 12.756], [6.474, 6.108, 10.34], [6.135, 9.835, 6.179], [8.962, 5.968, 9.979], [0.512, 7.299, 9.015], [8.297, 7.216, 12.09], [0.296, 9.447, 7.776], [5.799, 5.492, 6.553], [2.418, 3.679, 18.829], [1.465, 9.564, 10.23], [1.465, 0.136, 22.283], [5.3, 8.891, 21.804], [6.48, 7.235, 20.191], [0.096, 0.14, 23.756], [9.281, 7.406, 19.905], [9.302, 1.886, 23.383], [1.464, 7.136, 22.282], [9.302, 8.885, 23.386], [0.553, 6.808, 15.009], [3.656, 4.849, 18.723], [1.05, 0.311, 20.074], [3.021, 7.156, 16.55], [5.345, 7.139, 23.762], [4.716, 8.878, 19.737], [8.156, 0.136, 23.811], [2.514, 6.727, 18.453], [2.576, 1.886, 21.999], [10.213, 5.606, 19.486], [1.448, 3.586, 20.219], [2.856, 2.078, 14.969], [0.097, 7.139, 23.756], [8.156, 3.637, 23.81], [4.049, 8.885, 23.387], [6.713, 7.137, 22.288], [1.38, 4.992, 18.273], [0.049, 5.392, 21.799], [9.449, 0.27, 16.786], [7.824, 1.887, 22.0], [0.46, 7.439, 17.879], [6.638, 10.454, 20.141], [5.433, 5.426, 19.666], [1.464, 3.637, 22.282], [7.741, 8.629, 19.333], [8.156, 7.136, 23.813], [5.345, 0.138, 23.76], [7.825, 5.388, 21.999], [5.519, 6.152, 15.992], [2.593, 0.604, 18.593], [7.827, 8.886, 22.0], [5.345, 3.638, 23.762], [4.048, 5.386, 23.388], [9.098, 8.875, 15.872], [6.518, 2.308, 18.042], [4.049, 1.885, 23.389], [0.448, 8.821, 19.455], [7.432, 0.206, 16.47], [0.05, 8.891, 21.799], [5.298, 5.391, 21.805], [1.3, 6.979, 20.179], [0.096, 3.638, 23.754], [2.904, 3.637, 23.81], [7.934, 7.617, 17.623], [3.484, 0.41, 16.859], [10.425, 2.21, 19.573], [9.263, 3.816, 19.769], [6.714, 0.136, 22.288], [1.452, 2.408, 18.149], [3.635, 2.466, 19.04], [0.973, 10.364, 17.38], [2.904, 0.136, 23.811], [6.965, 8.843, 16.259], [0.049, 1.891, 21.797], [2.578, 8.887, 21.996], [9.246, 2.042, 17.883], [9.301, 5.386, 23.384], [6.713, 3.637, 22.288], [5.298, 1.892, 21.804], [9.478, 6.876, 16.442], [2.629, 8.902, 18.926], [2.903, 7.136, 23.809], [5.502, 1.77, 19.671], [2.577, 5.387, 21.998], [6.293, 8.926, 14.421], [1.957, 0.451, 15.614], [9.302, 5.21, 17.605], [0.004, 8.958, 14.175], [5.869, 8.939, 18.103], [4.049, 6.996, 19.741], [2.152, 9.459, 14.687], [5.541, 1.535, 15.785], [2.715, 4.758, 14.883], [3.745, 10.083, 11.407], [7.844, 3.655, 17.66], [8.047, 6.328, 15.096], [2.378, 6.602, 14.947], [4.079, 0.248, 19.928], [7.458, 3.776, 15.875], [6.766, 5.055, 18.266], [6.139, 3.607, 20.284], [6.469, 5.315, 14.817], [9.292, 9.852, 18.779], [6.476, 2.601, 12.506]]}, "structure_after_r2SCAN": {"cell_angstrom": [10.5, 10.5, 29.0], "elements": "O O Si Si O O O O O Si O O O Si Si Si O O Si O Si O O Si O Si O Si O O O O O O O Si Si O Si O Si Si Si O O O Si Si O Si O O O O Si O O Si O O O O O O Si O O O O O Si O Hf O O O O Hf Hf Hf O O O O O Hf O Hf O Hf O O O O Hf Hf O O Hf O O O Hf Hf Hf O O O O Hf O O Hf O O Hf Hf O O O O O O O O Hf O Hf O O O O Hf O O O Hf Hf O Hf O O Hf O O Nb O Na O O O Na O Na Nb O Nb O O O O Nb O Na", "tags": "01011100010100111110101100111011011000000010000101000001101110110101001122121222111121212111222212121112122211222112112212211112111212212221121211111111111111111111", "positions_angstrom": [[4.548, 9.423, 6.229], [9.83, 3.467, 9.298], [1.286, 8.733, 8.838], [0.323, 2.285, 9.743], [5.445, 0.379, 13.083], [3.74, 1.732, 10.816], [8.358, 1.677, 8.399], [8.595, 7.397, 7.692], [8.01, 4.345, 7.504], [4.988, 5.627, 9.981], [7.079, 8.586, 5.739], [10.166, 1.04, 10.576], [4.397, 6.359, 8.616], [4.321, 5.8, 7.119], [4.626, 6.858, 12.578], [6.122, 9.456, 13.073], [8.872, 8.577, 9.985], [5.726, 5.948, 13.303], [7.9, 5.728, 11.178], [0.946, 1.65, 8.381], [9.356, 7.255, 9.124], [2.76, 8.645, 8.15], [5.966, 1.507, 9.644], [3.526, 3.217, 14.378], [8.089, 6.135, 5.513], [7.242, 4.876, 6.16], [3.288, 7.01, 13.504], [4.586, 2.402, 9.598], [5.164, 8.358, 12.222], [6.336, 0.711, 5.257], [7.528, 9.566, 12.191], [4.075, 6.155, 11.209], [6.229, 2.314, 7.297], [5.128, 3.41, 14.48], [0.124, 0.616, 15.323], [0.662, 1.818, 6.77], [0.393, 9.435, 6.163], [3.767, 2.085, 8.231], [6.037, 2.273, 5.699], [2.039, 2.406, 6.194], [8.977, 3.139, 7.968], [6.831, 1.205, 8.297], [0.555, 10.402, 11.299], [0.237, 0.528, 5.864], [6.647, 10.227, 7.676], [4.456, 2.57, 5.558], [3.451, 2.866, 6.814], [8.662, 8.607, 11.599], [1.895, 8.942, 5.722], [2.442, 2.181, 11.7], [9.952, 2.892, 6.685], [6.951, 3.549, 5.187], [3.434, 4.455, 7.096], [9.718, 8.455, 5.57], [8.378, 7.651, 6.105], [4.848, 3.984, 9.813], [1.443, 2.948, 10.696], [3.227, 8.516, 6.576], [10.109, 9.35, 12.114], [7.791, 4.402, 11.997], [1.714, 0.743, 12.146], [3.613, 6.975, 6.249], [2.963, 3.159, 12.832], [6.496, 6.063, 10.313], [6.135, 9.835, 6.179], [8.977, 5.919, 9.919], [0.512, 7.299, 9.015], [8.364, 7.093, 12.077], [0.296, 9.447, 7.776], [5.799, 5.492, 6.553], [2.443, 3.4, 18.949], [1.454, 9.541, 10.235], [1.482, -0.144, 22.41], [5.317, 8.61, 21.93], [6.509, 6.971, 20.308], [0.114, -0.14, 23.882], [9.308, 7.132, 20.017], [9.319, 1.606, 23.51], [1.481, 6.856, 22.408], [9.319, 8.604, 23.512], [0.64, 6.605, 15.136], [3.686, 4.568, 18.84], [1.072, 0.044, 20.183], [3.088, 6.927, 16.688], [5.362, 6.859, 23.888], [4.768, 8.6, 19.851], [8.174, -0.144, 23.938], [2.54, 6.45, 18.576], [2.594, 1.606, 22.126], [10.234, 5.334, 19.621], [1.475, 3.289, 20.341], [2.921, 1.87, 15.024], [0.115, 6.859, 23.883], [8.174, 3.357, 23.937], [4.066, 8.605, 23.513], [6.731, 6.856, 22.414], [1.401, 4.722, 18.412], [0.067, 5.112, 21.925], [9.51, 0.01, 16.881], [7.842, 1.606, 22.126], [0.501, 7.173, 17.996], [6.672, 10.165, 20.263], [5.46, 5.155, 19.796], [1.482, 3.356, 22.409], [7.782, 8.356, 19.431], [8.173, 6.855, 23.939], [5.362, -0.142, 23.887], [7.843, 5.107, 22.125], [5.585, 5.966, 16.053], [2.628, 0.321, 18.697], [7.845, 8.606, 22.126], [5.363, 3.358, 23.889], [4.066, 5.106, 23.515], [9.149, 8.625, 15.965], [6.565, 2.05, 18.182], [4.067, 1.605, 23.515], [0.485, 8.546, 19.585], [7.482, -0.042, 16.58], [0.067, 8.61, 21.926], [5.316, 5.111, 21.931], [1.326, 6.698, 20.302], [0.114, 3.358, 23.881], [2.921, 3.357, 23.937], [7.985, 7.369, 17.707], [3.524, 0.196, 16.956], [10.452, 1.923, 19.686], [9.298, 3.533, 19.878], [6.731, -0.145, 22.415], [1.484, 2.138, 18.254], [3.659, 2.185, 19.188], [1.025, 10.117, 17.449], [2.922, -0.144, 23.937], [7.01, 8.609, 16.355], [0.067, 1.611, 21.924], [2.595, 8.606, 22.122], [9.287, 1.782, 17.976], [9.318, 5.106, 23.511], [6.73, 3.357, 22.414], [5.315, 1.612, 21.931], [9.538, 6.624, 16.556], [2.64, 8.632, 19.056], [2.921, 6.856, 23.936], [5.528, 1.498, 19.796], [2.594, 5.106, 22.124], [6.352, 8.738, 14.503], [2.004, 0.249, 15.703], [9.332, 4.957, 17.719], [0.053, 8.744, 14.232], [5.915, 8.67, 18.207], [4.081, 6.724, 19.845], [2.21, 9.279, 14.744], [5.623, 1.378, 15.935], [2.78, 4.545, 15.022], [3.763, 10.043, 11.684], [7.89, 3.402, 17.776], [8.136, 6.047, 15.173], [2.458, 6.39, 15.076], [4.117, -0.039, 20.024], [7.45, 3.547, 16.002], [6.799, 4.786, 18.404], [6.151, 3.334, 20.408], [6.518, 5.107, 14.889], [9.341, 9.583, 18.887], [6.527, 2.438, 12.523]]}, "run_times": ["melt and quench of 2 cells with the learned potential PET-MAD, 64 runs (164 atoms): 2,143 to 8,063 s each on 4 vCPUs (AMD EPYC, Intel Xeon).", "r²SCAN relaxation, 127 runs (164 atoms): 98 to 1,112 s each on 16 vCPUs (AMD EPYC, Intel Xeon).", "HSE06 single point, 3 runs (164 atoms): 463 to 929 s each on 16 vCPUs (AMD EPYC, Intel Xeon)."]}